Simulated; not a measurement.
{"formula": "BaMg5As4", "space_group": "P-3m1", "property": "point defect", "of": {"defect": "interstitial As"}, "method": {"name": "HSE06 supercell at one k-point, with the atoms held where r²SCAN left them after a search in PBEsol, and corrected for its size", "program": "VASP 6.6.1, with our DFT code for the band gap and the permittivities, and pydefect 0.10.1 for the correction"}, "notes": ["Charges from +1 to −3 were calculated, in a supercell of 70 atoms whose images lie 11.6 Å apart. There, at one mean-value k-point, away from Γ, VASP relaxed 16 defect structures with PBEsol, and then, with r²SCAN, the best at each charge that the defect held. A relaxation stops, often at its first step in the second functional, once it is predicted to gain under 4 meV more in the first or 8 meV in the second, and that gain is counted. One that runs out of steps may have up to 50 meV left. The size correction (after Kumagai and Oba) uses a static permittivity of 19.5 to 19.7 by axis.", "Only its likeliest places were calculated, so a lower one may have been missed. Only the nearest neighbours are listed, so longer bonds may be left out.", "The remaining notes are on the crystal's structure and ground state.", "The gap in r²SCAN is typically 20 to 30% too narrow, by our tests."], "values": {"host_band_gap_eV": 1.38, "stable_charges": [1, -1], "transition_levels": [{"charges": "+1/-1", "above_valence_band_eV": 0.72, "below_conduction_band_eV": 0.67}]}, "structure": {"cell": {"a": 4.373, "c": 14.499}, "sites": [["Ba", "1a", 0, 0, 0], ["Mg", "1b", 0, 0, 0.5], ["Mg", "2d", "1/3", "2/3", 0.2051], ["Mg", "2d", "1/3", "2/3", 0.6627], ["As", "2d", "1/3", "2/3", 0.3931], ["As", "2d", "1/3", "2/3", 0.8507]], "relaxed_in": "r²SCAN", "starting_structure": "a calculated one, made by putting other elements into a structure from the Materials Project or the Crystallography Open Database and relaxing it with the learned potential PET-OMat"}, "ground_state": {"method": "r²SCAN", "program": "our DFT code", "energy_above_hull_meV_per_atom": 27, "magnetic_order": "none"}, "notes_on_the_results": {"notes": ["VASP then ran HSE06 on three of the defect's structures and on the perfect cell, with the atoms held. Those are the states that were stable in r²SCAN or might become so, and the hybrid hasn't tested any other charge. The valence-band top is the perfect cell's highest level, moved by r²SCAN's step from its k-point to the true top, and the gap of 1.4 eV is HSE06's by our DFT code.", "As the Fermi level rises through the gap, the defect's charge goes from +1 to −1. (+1/−1) lies 0.72 eV above the valence-band top and 0.67 eV below the conduction-band bottom. It takes more than one electron at once (negative U), and there the charge 0 lies 0.15 eV higher.", "Counting from the valence-band top, the study from r²SCAN's energies, in the same gap, has (+1/−1) at 0.72 eV.", "At a charge of −1, it has 1 As at 2.38 Å and 4 Mg at 2.53 to 2.68 Å, and one As atom has moved 1.1 Å away from it. At a charge of +1, it has 2 As at 2.42 to 2.51 Å and 2 Mg at 2.52 Å, and one Mg atom has moved 0.9 Å away from it."], "on_the_method": {"known_error": "This sort of defect wasn't checked systematically, but donors' levels deeper than 0.1 eV were 0.3 eV from measured ones on average, and anion vacancies' 0.5 eV."}}, "run_times": {"this_property": ["Our DFT code, r²SCAN single point (10 atoms, 54 k-points): 6 s on 4 vCPUs (AMD EPYC).", "Our DFT code, HSE06 single point with band energies (10 atoms, 72 k-points, bands at 1 k-point): 47 s on 16 vCPUs (AMD EPYC).", "Our DFT code, r²SCAN single point with band energies (10 atoms, 98 k-points, bands at 4 k-points): 7 s on 4 vCPUs (AMD EPYC).", "Our DFT code, r²SCAN DFPT Γ-point phonons, permittivity and Born charges with their ground state (10 atoms, 72 k-points, 300-point k-mesh for the density and further k-points of its own for the field's response): 47 s on 16 vCPUs (AMD EPYC).", "pydefect, finite-size charge corrections, 20 runs: 2 to 3 s each on 4 vCPUs, summing to 41 s.", "Its runs, timed or not, include those on the perfect crystal, and the semilocal search for the defect's structures."]}}